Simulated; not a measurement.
{"formula": "Mn3Cr2Si3O12", "space_group": "Ia-3d", "property": "infrared spectrum", "method": {"name": "r²SCAN+U (U = 1.7 eV on Mn and 1 eV on Cr), from the harmonic vibrations at Γ and the Born charges, with those charges from Berry phases, and with the electronic permittivity in HSE06", "program": "dft", "known_error": "In our tests of r²SCAN on 200 measured infrared and Raman lines of 41 crystals, half of the frequencies were within 1.6% and nine in ten within 7%, soft ones worst, but no intensity was compared with a measurement; none of those tests was on a magnet."}, "notes": ["In our tests HSE06's electronic permittivity was 5% below the measured one in MnO, and 7 to 25% below PBEsol+U's in four oxides.", "By symmetry, the optical modes are 3A1g + 8Eg + 14T2g, seen in Raman spectra alone; 17T1u, seen in infrared spectra alone; and 5A1u + 5A2g + 5A2u + 10Eu + 14T1g + 16T2u, seen in neither.", "Only a few kinds of bond are examined in naming a mode's motion, so it may also stretch others.", "The lines are at their harmonic, transverse frequencies. Stability away from Γ wasn't calculated. Intensities are areas, averaged over directions and for a mole of the formula as it's written. A relative one has the largest as 100, and is null where symmetry forbids the line. Only the main shares of the kinetic energy are given.", "The remaining notes are on the crystal's structure and ground state.", "In our tests on oxides, the gap in r²SCAN with a U missed measured ones by 0.5 eV on average, and was about as often too wide as too narrow.", "r²SCAN+U can choose the wrong magnetic order, or give one to a crystal that really has none."], "values": {"infrared_active_lines": 17, "strongest_line_cm-1": 831, "its_intensity_km_per_mol": 4856, "total_intensity_km_per_mol": 15936, "highest_polar_longitudinal_frequency_cm-1": 1002, "lines": [{"frequency_cm-1": 97, "symmetry": "T1u", "relative_intensity": 4, "raman_active": false, "kinetic_energy": "Mn 80%"}, {"frequency_cm-1": 106, "symmetry": "T2u", "relative_intensity": null, "raman_active": false, "kinetic_energy": "Mn 95%"}, {"frequency_cm-1": 107, "symmetry": "T2g", "relative_intensity": null, "raman_active": true, "kinetic_energy": "Mn 96%"}, {"frequency_cm-1": 118, "symmetry": "T1g", "relative_intensity": null, "raman_active": false, "kinetic_energy": "Mn 97%"}, {"frequency_cm-1": 121, "symmetry": "T1u", "relative_intensity": 5, "raman_active": false, "kinetic_energy": "Mn 43%, O 32%"}, {"frequency_cm-1": 128, "symmetry": "T1g", "relative_intensity": null, "raman_active": false, "kinetic_energy": "Mn 97%"}, {"frequency_cm-1": 128, "symmetry": "A2u", "relative_intensity": null, "raman_active": false, "kinetic_energy": "O 50%, Cr 29%, Mn 21%"}, {"frequency_cm-1": 142, "symmetry": "T1u", "relative_intensity": 6, "raman_active": false, "kinetic_energy": "Mn 45%, O 30%"}, {"frequency_cm-1": 147, "symmetry": "T2u", "relative_intensity": null, "raman_active": false, "kinetic_energy": "Mn 73%, Cr 17%"}, {"frequency_cm-1": 155, "symmetry": "Eg", "relative_intensity": null, "raman_active": true, "kinetic_energy": "Mn 67%, O 19%"}, {"frequency_cm-1": 158, "symmetry": "A2g", "relative_intensity": null, "raman_active": false, "kinetic_energy": "Mn 71%, O 19%"}, {"frequency_cm-1": 168, "symmetry": "T2g", "relative_intensity": null, "raman_active": true, "kinetic_energy": "Mn 69%, O 28%"}, {"frequency_cm-1": 179, "symmetry": "T1u", "relative_intensity": 6, "raman_active": false, "kinetic_energy": "Mn 54%, O 24%"}, {"frequency_cm-1": 180, "symmetry": "T1g", "relative_intensity": null, "raman_active": false, "kinetic_energy": "O 80%, Si 16%", "motion": "shifts SiO₄ groups"}, {"frequency_cm-1": 182, "symmetry": "Eu", "relative_intensity": null, "raman_active": false, "kinetic_energy": "O 44%, Cr 30%, Si 18%"}, {"frequency_cm-1": 187, "symmetry": "T2g", "relative_intensity": null, "raman_active": true, "kinetic_energy": "O 60%, Mn 22%, Si 18%", "motion": "shifts SiO₄ groups"}, {"frequency_cm-1": 190, "symmetry": "T2u", "relative_intensity": null, "raman_active": false, "kinetic_energy": "O 39%, Cr 30%, Si 18%"}, {"frequency_cm-1": 209, "symmetry": "T1u", "relative_intensity": 2, "raman_active": false, "kinetic_energy": "O 50%, Cr 26%, Mn 18%"}, {"frequency_cm-1": 212, "symmetry": "T2g", "relative_intensity": null, "raman_active": true, "kinetic_energy": "O 73%, Si 16%"}, {"frequency_cm-1": 214, "symmetry": "Eu", "relative_intensity": null, "raman_active": false, "kinetic_energy": "Mn 79%"}, {"frequency_cm-1": 222, "symmetry": "A2u", "relative_intensity": null, "raman_active": false, "kinetic_energy": "Mn 77%, O 20%"}, {"frequency_cm-1": 230, "symmetry": "T1g", "relative_intensity": null, "raman_active": false, "kinetic_energy": "Mn 94%"}, {"frequency_cm-1": 230, "symmetry": "T2u", "relative_intensity": null, "raman_active": false, "kinetic_energy": "O 37%, Cr 35%, Si 18%"}, {"frequency_cm-1": 239, "symmetry": "T2u", "relative_intensity": null, "raman_active": false, "kinetic_energy": "O 82%"}, {"frequency_cm-1": 258, "symmetry": "T1g", "relative_intensity": null, "raman_active": false, "kinetic_energy": "O 74%, Si 26%", "motion": "shifts SiO₄ groups"}, {"frequency_cm-1": 259, "symmetry": "A1u", "relative_intensity": null, "raman_active": false, "kinetic_energy": "Cr 68%, O 32%"}, {"frequency_cm-1": 270, "symmetry": "T2u", "relative_intensity": null, "raman_active": false, "kinetic_energy": "Cr 58%, O 35%"}, {"frequency_cm-1": 278, "symmetry": "A2g", "relative_intensity": null, "raman_active": false, "kinetic_energy": "O 64%, Mn 25%", "motion": "shifts SiO₄ groups"}, {"frequency_cm-1": 282, "symmetry": "T1u", "relative_intensity": 2, "raman_active": false, "kinetic_energy": "O 56%, Cr 21%"}, {"frequency_cm-1": 284, "symmetry": "Eu", "relative_intensity": null, "raman_active": false, "kinetic_energy": "Cr 50%, O 42%"}, {"frequency_cm-1": 286, "symmetry": "T1g", "relative_intensity": null, "raman_active": false, "kinetic_energy": "O 89%", "motion": "turns SiO₄ groups"}, {"frequency_cm-1": 291, "symmetry": "T1u", "relative_intensity": 9, "raman_active": false, "kinetic_energy": "O 75%"}, {"frequency_cm-1": 296, "symmetry": "Eg", "relative_intensity": null, "raman_active": true, "kinetic_energy": "O 55%, Mn 30%", "motion": "shifts SiO₄ groups"}, {"frequency_cm-1": 301, "symmetry": "T2u", "relative_intensity": null, "raman_active": false, "kinetic_energy": "O 75%"}, {"frequency_cm-1": 312, "symmetry": "T2g", "relative_intensity": null, "raman_active": true, "kinetic_energy": "O 76%, Si 23%", "motion": "shifts SiO₄ groups"}, {"frequency_cm-1": 318, "symmetry": "T1g", "relative_intensity": null, "raman_active": false, "kinetic_energy": "O 75%, Si 24%"}, {"frequency_cm-1": 326, "symmetry": "T2g", "relative_intensity": null, "raman_active": true, "kinetic_energy": "O 70%, Si 30%"}, {"frequency_cm-1": 328, "symmetry": "T1u", "relative_intensity": 21, "raman_active": false, "kinetic_energy": "O 60%, Cr 36%"}, {"frequency_cm-1": 328, "symmetry": "Eg", "relative_intensity": null, "raman_active": true, "kinetic_energy": "O 100%", "motion": "turns SiO₄ groups"}, {"frequency_cm-1": 332, "symmetry": "A1u", "relative_intensity": null, "raman_active": false, "kinetic_energy": "O 61%, Si 37%", "motion": "shifts SiO₄ groups"}, {"frequency_cm-1": 338, "symmetry": "Eu", "relative_intensity": null, "raman_active": false, "kinetic_energy": "O 64%, Cr 27%"}, {"frequency_cm-1": 346, "symmetry": "A1g", "relative_intensity": null, "raman_active": true, "kinetic_energy": "O 100%", "motion": "turns SiO₄ groups"}, {"frequency_cm-1": 352, "symmetry": "T1g", "relative_intensity": null, "raman_active": false, "kinetic_energy": "O 91%", "motion": "turns SiO₄ groups"}, {"frequency_cm-1": 353, "symmetry": "Eg", "relative_intensity": null, "raman_active": true, "kinetic_energy": "O 99%", "motion": "bends SiO₄ groups"}, {"frequency_cm-1": 362, "symmetry": "T2g", "relative_intensity": null, "raman_active": true, "kinetic_energy": "O 78%, Si 22%"}, {"frequency_cm-1": 363, "symmetry": "T2u", "relative_intensity": null, "raman_active": false, "kinetic_energy": "O 71%"}, {"frequency_cm-1": 365, "symmetry": "Eu", "relative_intensity": null, "raman_active": false, "kinetic_energy": "O 68%, Cr 30%"}, {"frequency_cm-1": 367, "symmetry": "A2u", "relative_intensity": null, "raman_active": false, "kinetic_energy": "O 81%, Cr 16%", "motion": "bends SiO₄ groups"}, {"frequency_cm-1": 372, "symmetry": "T1u", "relative_intensity": 2, "raman_active": false, "kinetic_energy": "Cr 43%, O 42%"}, {"frequency_cm-1": 385, "symmetry": "T2u", "relative_intensity": null, "raman_active": false, "kinetic_energy": "O 56%, Cr 41%"}, {"frequency_cm-1": 395, "symmetry": "T1u", "relative_intensity": 28, "raman_active": false, "kinetic_energy": "Cr 51%, O 36%"}, {"frequency_cm-1": 401, "symmetry": "A2g", "relative_intensity": null, "raman_active": false, "kinetic_energy": "O 91%", "motion": "bends SiO₄ groups"}, {"frequency_cm-1": 425, "symmetry": "T1u", "relative_intensity": 28, "raman_active": false, "kinetic_energy": "O 89%", "motion": "bends SiO₄ groups"}, {"frequency_cm-1": 436, "symmetry": "A1u", "relative_intensity": null, "raman_active": false, "kinetic_energy": "O 78%", "motion": "bends SiO₄ groups"}, {"frequency_cm-1": 441, "symmetry": "T2u", "relative_intensity": null, "raman_active": false, "kinetic_energy": "O 62%, Cr 35%"}, {"frequency_cm-1": 445, "symmetry": "Eu", "relative_intensity": null, "raman_active": false, "kinetic_energy": "O 63%, Cr 33%", "motion": "stretches Cr–O"}, {"frequency_cm-1": 446, "symmetry": "T2g", "relative_intensity": null, "raman_active": true, "kinetic_energy": "O 92%", "motion": "bends SiO₄ groups"}, {"frequency_cm-1": 448, "symmetry": "T1g", "relative_intensity": null, "raman_active": false, "kinetic_energy": "O 97%", "motion": "bends SiO₄ groups"}, {"frequency_cm-1": 450, "symmetry": "A2u", "relative_intensity": null, "raman_active": false, "kinetic_energy": "O 50%, Cr 50%", "motion": "stretches Cr–O"}, {"frequency_cm-1": 481, "symmetry": "T2u", "relative_intensity": null, "raman_active": false, "kinetic_energy": "O 76%, Cr 16%", "motion": "bends SiO₄ groups"}, {"frequency_cm-1": 486, "symmetry": "Eu", "relative_intensity": null, "raman_active": false, "kinetic_energy": "O 96%", "motion": "bends SiO₄ groups"}, {"frequency_cm-1": 488, "symmetry": "Eg", "relative_intensity": null, "raman_active": true, "kinetic_energy": "O 97%", "motion": "bends SiO₄ groups"}, {"frequency_cm-1": 491, "symmetry": "T1g", "relative_intensity": null, "raman_active": false, "kinetic_energy": "O 71%, Si 29%", "motion": "bends SiO₄ groups"}, {"frequency_cm-1": 502, "symmetry": "T1u", "relative_intensity": 0, "raman_active": false, "kinetic_energy": "O 60%, Si 23%, Cr 17%", "motion": "bends SiO₄ groups"}, {"frequency_cm-1": 505, "symmetry": "T2g", "relative_intensity": null, "raman_active": true, "kinetic_energy": "O 71%, Si 29%", "motion": "bends SiO₄ groups"}, {"frequency_cm-1": 520, "symmetry": "A1g", "relative_intensity": null, "raman_active": true, "kinetic_energy": "O 100%", "motion": "bends SiO₄ groups"}, {"frequency_cm-1": 543, "symmetry": "T1g", "relative_intensity": null, "raman_active": false, "kinetic_energy": "O 84%", "motion": "bends SiO₄ groups"}, {"frequency_cm-1": 543, "symmetry": "T1u", "relative_intensity": 25, "raman_active": false, "kinetic_energy": "O 58%, Cr 23%, Si 18%", "motion": "bends SiO₄ groups"}, {"frequency_cm-1": 550, "symmetry": "A2g", "relative_intensity": null, "raman_active": false, "kinetic_energy": "O 63%, Si 37%", "motion": "bends SiO₄ groups"}, {"frequency_cm-1": 566, "symmetry": "T2g", "relative_intensity": null, "raman_active": true, "kinetic_energy": "O 87%", "motion": "bends SiO₄ groups"}, {"frequency_cm-1": 574, "symmetry": "T2u", "relative_intensity": null, "raman_active": false, "kinetic_energy": "O 72%", "motion": "bends SiO₄ groups"}, {"frequency_cm-1": 587, "symmetry": "Eg", "relative_intensity": null, "raman_active": true, "kinetic_energy": "O 71%, Si 27%", "motion": "bends SiO₄ groups"}, {"frequency_cm-1": 590, "symmetry": "T2u", "relative_intensity": null, "raman_active": false, "kinetic_energy": "O 73%, Cr 18%", "motion": "bends SiO₄ groups"}, {"frequency_cm-1": 602, "symmetry": "Eu", "relative_intensity": null, "raman_active": false, "kinetic_energy": "O 64%, Si 24%", "motion": "bends SiO₄ groups"}, {"frequency_cm-1": 608, "symmetry": "T1u", "relative_intensity": 0, "raman_active": false, "kinetic_energy": "O 64%, Si 23%", "motion": "bends SiO₄ groups"}, {"frequency_cm-1": 609, "symmetry": "T2g", "relative_intensity": null, "raman_active": true, "kinetic_energy": "O 79%, Si 21%", "motion": "bends SiO₄ groups"}, {"frequency_cm-1": 661, "symmetry": "A1u", "relative_intensity": null, "raman_active": false, "kinetic_energy": "O 74%, Cr 16%", "motion": "bends SiO₄ groups"}, {"frequency_cm-1": 831, "symmetry": "T1u", "relative_intensity": 100, "raman_active": false, "kinetic_energy": "O 59%, Si 41%", "motion": "stretches Si–O antisymmetrically"}, {"frequency_cm-1": 838, "symmetry": "T2u", "relative_intensity": null, "raman_active": false, "kinetic_energy": "O 68%, Si 32%", "motion": "stretches Si–O antisymmetrically"}, {"frequency_cm-1": 847, "symmetry": "T1u", "relative_intensity": 37, "raman_active": false, "kinetic_energy": "O 61%, Si 39%", "motion": "stretches Si–O antisymmetrically"}, {"frequency_cm-1": 850, "symmetry": "T1g", "relative_intensity": null, "raman_active": false, "kinetic_energy": "O 65%, Si 35%", "motion": "stretches Si–O antisymmetrically"}, {"frequency_cm-1": 855, "symmetry": "Eg", "relative_intensity": null, "raman_active": true, "kinetic_energy": "O 100%", "motion": "stretches Si–O symmetrically"}, {"frequency_cm-1": 860, "symmetry": "A2u", "relative_intensity": null, "raman_active": false, "kinetic_energy": "O 98%", "motion": "stretches Si–O symmetrically"}, {"frequency_cm-1": 862, "symmetry": "T2g", "relative_intensity": null, "raman_active": true, "kinetic_energy": "O 61%, Si 39%", "motion": "stretches Si–O antisymmetrically"}, {"frequency_cm-1": 865, "symmetry": "T2u", "relative_intensity": null, "raman_active": false, "kinetic_energy": "O 65%, Si 33%", "motion": "stretches Si–O antisymmetrically"}, {"frequency_cm-1": 866, "symmetry": "T1g", "relative_intensity": null, "raman_active": false, "kinetic_energy": "O 96%", "motion": "stretches Si–O symmetrically"}, {"frequency_cm-1": 875, "symmetry": "Eu", "relative_intensity": null, "raman_active": false, "kinetic_energy": "O 96%", "motion": "stretches Si–O symmetrically"}, {"frequency_cm-1": 881, "symmetry": "T2u", "relative_intensity": null, "raman_active": false, "kinetic_energy": "O 81%, Si 17%", "motion": "stretches Si–O"}, {"frequency_cm-1": 888, "symmetry": "A1g", "relative_intensity": null, "raman_active": true, "kinetic_energy": "O 100%", "motion": "stretches Si–O symmetrically"}, {"frequency_cm-1": 891, "symmetry": "T2g", "relative_intensity": null, "raman_active": true, "kinetic_energy": "O 61%, Si 39%", "motion": "stretches Si–O antisymmetrically"}, {"frequency_cm-1": 896, "symmetry": "Eu", "relative_intensity": null, "raman_active": false, "kinetic_energy": "O 57%, Si 43%", "motion": "stretches Si–O antisymmetrically"}, {"frequency_cm-1": 909, "symmetry": "T1u", "relative_intensity": 52, "raman_active": false, "kinetic_energy": "O 58%, Si 42%", "motion": "stretches Si–O antisymmetrically"}, {"frequency_cm-1": 927, "symmetry": "Eg", "relative_intensity": null, "raman_active": true, "kinetic_energy": "O 58%, Si 42%", "motion": "stretches Si–O antisymmetrically"}, {"frequency_cm-1": 931, "symmetry": "T1g", "relative_intensity": null, "raman_active": false, "kinetic_energy": "O 67%, Si 33%", "motion": "stretches Si–O antisymmetrically"}, {"frequency_cm-1": 962, "symmetry": "A1u", "relative_intensity": null, "raman_active": false, "kinetic_energy": "O 56%, Si 44%", "motion": "stretches Si–O antisymmetrically"}, {"frequency_cm-1": 989, "symmetry": "A2g", "relative_intensity": null, "raman_active": false, "kinetic_energy": "O 63%, Si 36%", "motion": "stretches Si–O antisymmetrically"}, {"frequency_cm-1": 1013, "symmetry": "T2g", "relative_intensity": null, "raman_active": true, "kinetic_energy": "O 61%, Si 39%", "motion": "stretches Si–O antisymmetrically"}]}, "structure": {"cell": {"a": 11.782}, "sites": [["Mn", "24c", 0.125, 0, 0.25], ["Cr", "16a", 0, 0, 0], ["Si", "24d", 0.375, 0, 0.25], ["O", "96h", 0.036, 0.0509, 0.6558]], "relaxed_in": "r²SCAN+U (U = 1.7 eV on Mn and 1 eV on Cr)", "starting_structure": "a calculated one from the Materials Project"}, "ground_state": {"method": "r²SCAN+U", "program": "dft", "energy_above_hull_meV_per_atom": 14, "magnetic_order": "ferromagnetic"}, "notes_on_the_results": {"notes": ["The Born charges, as means over directions and each element's atoms, are 2.50 for Mn, 3.24 for Cr, 3.50 for Si and −2.04 for O. A line's dipole needn't follow from the mean Born charges, since their principal values run from −2.86 to −1.58 for O. A flat surface's strongest phonon polariton, at which the permittivity is −1, lies at 973 cm⁻¹, and most of its motion is that of lines of higher frequency than the one at 831 cm⁻¹."]}, "run_times": {"this_property": ["r²SCAN+U finite-difference Γ-point phonons with their ground state (80 atoms, 3×3×3 k-mesh, spin-polarised): 8.6 min on 16 vCPUs (AMD EPYC).", "r²SCAN+U single point with Berry-phase polarisation, 12 runs (80 atoms, 3×3×3 k-mesh, spin-polarised): 31 s to 3.7 min each on 16 vCPUs, summing to 20 min.", "HSE06 single point (80 atoms, 2×2×2 k-mesh, spin-polarised): 3.2 min on 16 vCPUs (Intel Xeon).", "HSE06 DFPT permittivity and Born charges with their ground state (80 atoms, 2×2×2 k-mesh, further k-points of its own for the field's response, spin-polarised): 17 min on 32 vCPUs (Intel Xeon).", "Together these used 18 vCPU-hours."]}}